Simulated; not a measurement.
{"formula": "CaMgB14", "space_group": "Imma", "property": "Bader charges", "method": {"name": "r²SCAN, with Bader's analysis of the density", "program": "our DFT code", "known_error": "In our tests on over 100 crystals, our DFT code's and VASP's mean charges of an element differed by 0.01 e in the median, and by about 0.3 e at most, in perchlorates, where our DFT code's match a calculation with all the electrons."}, "notes": ["Sites are numbered by element in the order of the structure's list, and are given only where an element's atoms differ by 0.05 e or more.", "A Bader charge is not an oxidation state: in a salt it's usually smaller, and in an alloy it also counts how the atoms share the space.", "Our own script averages the atoms' charges, and gives any maximum of the density on a bond between two like atoms of a non-metal or metalloid to those atoms.", "The remaining notes are on the crystal's structure and ground state.", "The gap in r²SCAN is typically 20 to 30% too narrow, by our tests."], "structure": {"cell": {"a": 5.929, "b": 10.632, "c": 8.256}, "sites": [["Ca", "4e", 0, 0.25, 0.6395], ["Mg", "4c", 0.25, 0.25, 0.25], ["B", "8h", 0, 0.0829, 0.1716], ["B", "8h", 0, 0.1374, 0.3763], ["B", "8h", 0, 0.1654, 0.973], ["B", "16j", 0.158, 0.0599, 0.8392], ["B", "16j", 0.2482, 0.0772, 0.0455]], "relaxed_in": "r²SCAN", "starting_structure": "a calculated one from the Alexandria database"}, "values": {"mean_charges_e": {"Ca": 1.45, "Mg": 1.68, "B": -0.22}, "charges_of_unlike_sites_e": {"B1": -0.34, "B2": -0.48, "B3": -0.13, "B4": -0.17, "B5": -0.13}, "mean_basin_volumes_Å3": {"Ca": 11.6, "Mg": 4.4, "B": 8.1}}, "ground_state": {"method": "r²SCAN", "program": "our DFT code", "energy_above_hull_meV_per_atom": 22, "magnetic_order": "none"}, "run_times": {"this_property": ["Our DFT code, r²SCAN single point with Bader charges (32 atoms, 160 k-points): 14 s on 16 vCPUs (AMD EPYC)."]}}